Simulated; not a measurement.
{"formula": "SnTe", "space_group": "Fm-3m", "property": "Mössbauer parameters", "of": {"nucleus": "119Sn"}, "method": {"name": "r²SCAN+rVV10", "program": "dft", "known_error": "In our tests its isomer shifts missed 27 measured ones by 0.12 mm/s on average, and its splittings were typically a quarter off, and too large for tin(II)."}, "notes": ["The parameters are for atoms at rest.", "The isomer shift is against CaSnO₃ or SnO₂, from the density at the nucleus by a straight line that is fitted to measured shifts. How well it ranks similar crystals hasn't been tested.", "The values leave out spin–orbit coupling.", "The remaining notes are on the crystal's structure and ground state.", "The ground state's two gaps alone don't show whether spin–orbit coupling has inverted the bands."], "caution": "The crystal's structure or ground state is in some doubt; see the notes after the results.", "values": {"sites": {"Sn": {"isomer_shift_mm_per_s": 3.49, "quadrupole_splitting_mm_per_s": 0}}}, "structure": {"cell": {"a": 6.33}, "sites": [["Sn", "4a", 0, 0, 0], ["Te", "4b", 0.5, 0.5, 0.5]], "relaxed_in": "r²SCAN+rVV10", "starting_structure": "a measured one from the Crystallography Open Database"}, "ground_state": {"method": "r²SCAN+rVV10", "program": "dft", "energy_above_hull_meV_per_atom": 0, "magnetic_order": "none"}, "notes_on_the_results": {"notes": ["By Löwdin's projections, Sn's valence shell holds 1.88 s and 1.97 p electrons. These counts move charge from anions to cations, so they compare only between sites with like neighbours, and to about 0.03 electron. In a few test crystals an s electron was worth about +3.6 mm/s of shift, and a p electron −0.4.", "The remaining notes are on the crystal's structure and ground state.", "The ground state's bands, in r²SCAN+rVV10, touch or overlap only slightly, and that functional can close a real gap."]}, "run_times": {"this_property": ["r²SCAN+rVV10 single point with electric field gradients (2 atoms, 9×9×9 k-mesh): 6 s on 4 vCPUs (AMD EPYC).", "r²SCAN+rVV10 single point (2 atoms, 9×9×9 k-mesh): 4 s on 4 vCPUs (Intel Xeon).", "Together these used 40 vCPU-seconds."]}}